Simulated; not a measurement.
{"formula": "Na5Co3F14", "space_group": "P2_1/c", "property": "electric field gradients and quadrupole couplings", "method": {"name": "r²SCAN+U (U = 2.3 eV on Co)", "program": "dft", "known_error": "In our tests on 74 crystals, none a known magnet or with a U, 83 quadrupole couplings lay typically 10% from the measured ones, but small ones can be far off, and in four salts with nearly degenerate d orbitals Fe's Mössbauer splittings were mostly 1.6 to 3 times too large."}, "notes": ["The gradients are for atoms at rest. Vzz is the tensor's principal value of largest size. A coupling is the size of eQVzz/h, for the isotope's tabulated quadrupole moment Q (Stone, IAEA, INDC(NDS)-0833, 2021). A site's number counts its element's sites in the structure's order.", "The gradients are those of the magnetic state, whose order, uneven filling of the orbitals or slight distortion can give a site a gradient or an asymmetry that the structure's symmetry forbids. Where it makes a site's atoms differ, the largest is given. An NQR line leaves out the hyperfine field of that order, which would split it.", "The remaining notes are on the crystal's structure and ground state.", "In our tests on five chlorides and bromides, the gap in r²SCAN with a U was up to 1.5 eV too narrow. We have tested no fluoride, whose gap may be several eV too narrow.", "r²SCAN+U can choose the wrong magnetic order, or give one to a crystal that really has none.", "With a U, an order of the d orbitals can distort a crystal far more than it really does."], "caution": "Some of these results are doubtful; see the notes after them.", "values": {"sites": {"Na1": {"Vzz_1e21_V_per_m2": 1.29, "asymmetry": 0.99, "isotope": "23Na", "quadrupole_coupling_size_MHz": 3.24, "highest_NQR_line_MHz": 1.87}, "Na2": {"Vzz_1e21_V_per_m2": 1.25, "asymmetry": 0.71, "Vzz_axis": "at 77° to its shortest bond (to F)", "isotope": "23Na", "quadrupole_coupling_size_MHz": 3.15, "highest_NQR_line_MHz": 1.7}, "Na3": {"Vzz_1e21_V_per_m2": 0.85, "asymmetry": 0.49, "Vzz_axis": "at 78° to its shortest bond (to F)", "isotope": "23Na", "quadrupole_coupling_size_MHz": 2.15, "highest_NQR_line_MHz": 1.12}, "Co1": {"Vzz_1e21_V_per_m2": 18.7, "asymmetry": 0.39, "isotope": "59Co", "quadrupole_coupling_size_MHz": 190, "highest_NQR_line_MHz": 40.1}, "Co2": {"Vzz_1e21_V_per_m2": 18.7, "asymmetry": 0.29, "isotope": "59Co", "quadrupole_coupling_size_MHz": 190, "highest_NQR_line_MHz": 40.3}, "Co3": {"Vzz_1e21_V_per_m2": 16.7, "asymmetry": 0.13, "isotope": "59Co", "quadrupole_coupling_size_MHz": 170, "highest_NQR_line_MHz": 36.3}, "F1": {"Vzz_1e21_V_per_m2": 7.5, "asymmetry": 0.15}, "F2": {"Vzz_1e21_V_per_m2": 8.14, "asymmetry": 0.16}, "F3": {"Vzz_1e21_V_per_m2": 8.53, "asymmetry": 0.17}, "F4": {"Vzz_1e21_V_per_m2": 11.0, "asymmetry": 0.29}, "F5": {"Vzz_1e21_V_per_m2": 7.47, "asymmetry": 0.05}, "F6": {"Vzz_1e21_V_per_m2": 9.92, "asymmetry": 0.35}, "F7": {"Vzz_1e21_V_per_m2": 8.1, "asymmetry": 0.15}}}, "structure": {"cell": {"a": 7.352, "b": 7.282, "c": 12.51, "beta": 125.81}, "sites": [["Na", "2a", 0, 0, 0], ["Na", "4e", 0.0017, 0.1907, 0.75], ["Na", "4e", 0.4642, 0.7348, 0.2221], ["Co", "2b", 0.5, 0, 0], ["Co", "2c", 0, 0, 0.5], ["Co", "2d", 0.5, 0, 0.5], ["F", "4e", 0.0795, 0.7202, 0.1062], ["F", "4e", 0.1879, 0.1472, 0.646], ["F", "4e", 0.1881, 0.5642, 0.3725], ["F", "4e", 0.2295, 0.5721, 0.978], ["F", "4e", 0.3702, 0.5618, 0.8272], ["F", "4e", 0.3912, 0.2486, 0.4339], ["F", "4e", 0.4195, 0.0194, 0.1168]], "relaxed_in": "r²SCAN+U (U = 2.3 eV on Co)", "starting_structure": "a calculated one from the Materials Cloud three-dimensional crystals database, as copied in the data set Massive Atomic Diversity"}, "ground_state": {"method": "r²SCAN+U", "program": "dft", "energy_above_hull_meV_per_atom": 4, "magnetic_order": "ferrimagnetic"}, "notes_on_the_results": {"notes": ["Where the asymmetry is near 1, Vzz's sign and axis say little.", "The remaining notes are on the crystal's structure and ground state.", "The crystal's relaxation moved far from the starting structure.", "The crystal's relaxation began in space group P4/mnc with 44 atoms in the primitive cell, and didn't keep that symmetry.", "The electrons with a U may settle in several states, and this is the lowest that a search found in this cell."]}, "run_times": {"this_property": ["r²SCAN+U single point with electric field gradients (44 atoms, 72 k-points, spin-polarised): 1.8 min on 16 vCPUs (AMD EPYC)."]}}